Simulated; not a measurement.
{"series": "The ions of Rh(OMe)ₙ, in the gas", "what_changes": "the number of OMe ligands, n", "about": "These values are gathered from the members' own records, and the series may have further members that aren't given here. A pair of members is compared in the methods that have both. The methods disagree on it if two put it in opposite orders, each by more than any stated margin, and it's otherwise too close to tell if one is within that margin. Signs are counted likewise. A percentage is null where the mean size is within the margin. Agreement between methods doesn't show that they're right.", "quantities": [{"quantity": "the vertical ionisation energy, in eV", "methods_and_checks": ["Single points in PySCF, in a triple-zeta basis with diffuse functions (quadruple zeta for CCSD(T)), on ωB97X-D3(BJ) structures, with a shared spin–orbit shift and, unless the value is vertical, zero-point energy. A member may never have been made. The check that follows covers only the members that are marked as within it. On 24 measured vertical ionisation energies of transition metals' compounds (d⁰ and d¹⁰ halides and oxides, metallocenes and two carbonyls), ωB97M-V is off by a mean of 0.22 eV (2.3%), which passes the limit of 5% that was set beforehand, as do its trends."], "members": [{"member": "Rh(OMe)", "ωB97M-V": 7.97, "PBE0-D3(BJ)": 7.79, "r²SCAN-D4": 7.7, "B2GP-PLYP-D3(BJ)": 8.05, "CCSD(T)": 7.97}, {"member": "Rh(OMe)2", "note": "Rh(OMe)2 has 2 further Rh–C contacts at a bonding distance (2.25 Å) and 2 further Rh–H contacts at a bonding distance (1.78 Å).", "ωB97M-V": 8.69, "PBE0-D3(BJ)": 8.42, "r²SCAN-D4": 8.24, "B2GP-PLYP-D3(BJ)": 8.5, "CCSD(T)": 8.62}, {"member": "Rh(OMe)3", "ωB97M-V": 8.66, "PBE0-D3(BJ)": 8.33, "r²SCAN-D4": 8.03, "B2GP-PLYP-D3(BJ)": 8.34, "CCSD(T)": 8.51}], "agreement": {"margin": 0.05, "all methods": {"on_each_member's_sign": {"agree": 3, "disagree": 0}, "on_each_pair's_order": {"agree": 2, "disagree": 0, "too_close_to_tell": 1}}, "PBE0-D3(BJ) against ωB97M-V": {"on_each_member's_sign": {"agree": 3, "disagree": 0}, "on_each_pair's_order": {"agree": 2, "disagree": 0, "too_close_to_tell": 1}, "mean_difference": -0.26, "mean_absolute_difference_as_percent_of_the_mean_size": 3.1, "mean_absolute_difference_in_changes_between_members_as_percent_of_their_mean_size": 20.8}, "r²SCAN-D4 against ωB97M-V": {"on_each_member's_sign": {"agree": 3, "disagree": 0}, "on_each_pair's_order": {"agree": 2, "disagree": 0, "too_close_to_tell": 1}, "mean_difference": -0.45, "mean_absolute_difference_as_percent_of_the_mean_size": 5.3, "mean_absolute_difference_in_changes_between_members_as_percent_of_their_mean_size": 50.0}, "B2GP-PLYP-D3(BJ) against ωB97M-V": {"on_each_member's_sign": {"agree": 3, "disagree": 0}, "on_each_pair's_order": {"agree": 2, "disagree": 0, "too_close_to_tell": 1}, "mean_difference": -0.143, "mean_absolute_difference_as_percent_of_the_mean_size": 2.3, "mean_absolute_difference_in_changes_between_members_as_percent_of_their_mean_size": 55.6}, "CCSD(T) against ωB97M-V": {"on_each_member's_sign": {"agree": 3, "disagree": 0}, "on_each_pair's_order": {"agree": 2, "disagree": 0, "too_close_to_tell": 1}, "mean_difference": -0.0733, "mean_absolute_difference_as_percent_of_the_mean_size": 0.9, "mean_absolute_difference_in_changes_between_members_as_percent_of_their_mean_size": 20.8}}}, {"quantity": "the adiabatic ionisation energy, in eV", "methods_and_checks": ["Single points in PySCF, in a triple-zeta basis with diffuse functions (quadruple zeta for CCSD(T)), on ωB97X-D3(BJ) structures, with a shared spin–orbit shift and, unless the value is vertical, zero-point energy. A member may never have been made. Each ion has the lowest form that any start reached. Other isomers weren't searched for, and may lie lower. The check that follows covers only the members that are marked as within it. On 23 measured adiabatic ionisation energies of transition metals' compounds (small oxides, carbonyls, Cp compounds and three monofluorides), ωB97M-V is off by a mean of 0.22 eV (2.9%), which passes the limit of 5% that was set beforehand, as do its trends."], "members": [{"member": "Rh(OMe)", "note": "Rh(OMe)⁺ has 1 stretched or broken C–H bond (2.99 Å) and 1 new Rh–H contact at a bonding distance (1.50 Å). So this value isn't comparable with an intact ion's.", "ωB97M-V": 7.02, "PBE0-D3(BJ)": 7.14, "r²SCAN-D4": 7.13, "B2GP-PLYP-D3(BJ)": 7.01, "CCSD(T)": 6.94}, {"member": "Rh(OMe)2", "note": "Rh(OMe)2 has 2 further Rh–C contacts at a bonding distance (2.25 Å) and 2 further Rh–H contacts at a bonding distance (1.78 Å). Rh(OMe)2⁺ has 2 stretched or broken C–H bonds (2.49, 3.03 Å). So this value isn't comparable with an intact ion's.", "ωB97M-V": 6.99, "PBE0-D3(BJ)": 7.22, "r²SCAN-D4": 7.11, "B2GP-PLYP-D3(BJ)": 6.85, "CCSD(T)": 6.93}, {"member": "Rh(OMe)3", "ωB97M-V": 8.19, "PBE0-D3(BJ)": 7.9, "r²SCAN-D4": 7.6, "B2GP-PLYP-D3(BJ)": 7.8, "CCSD(T)": 8.06}], "agreement": {"margin": 0.05, "all methods": {"on_each_member's_sign": {"agree": 3, "disagree": 0}, "on_each_pair's_order": {"agree": 2, "disagree": 1}}, "PBE0-D3(BJ) against ωB97M-V": {"on_each_member's_sign": {"agree": 3, "disagree": 0}, "on_each_pair's_order": {"agree": 2, "disagree": 0, "too_close_to_tell": 1}, "mean_difference": 0.02, "mean_absolute_difference_as_percent_of_the_mean_size": 2.9, "mean_absolute_difference_in_changes_between_members_as_percent_of_their_mean_size": 43.3}, "r²SCAN-D4 against ωB97M-V": {"on_each_member's_sign": {"agree": 3, "disagree": 0}, "on_each_pair's_order": {"agree": 2, "disagree": 0, "too_close_to_tell": 1}, "mean_difference": -0.12, "mean_absolute_difference_as_percent_of_the_mean_size": 3.7, "mean_absolute_difference_in_changes_between_members_as_percent_of_their_mean_size": 59.2}, "B2GP-PLYP-D3(BJ) against ωB97M-V": {"on_each_member's_sign": {"agree": 3, "disagree": 0}, "on_each_pair's_order": {"agree": 2, "disagree": 0, "too_close_to_tell": 1}, "mean_difference": -0.18, "mean_absolute_difference_as_percent_of_the_mean_size": 2.4, "mean_absolute_difference_in_changes_between_members_as_percent_of_their_mean_size": 31.7}, "CCSD(T) against ωB97M-V": {"on_each_member's_sign": {"agree": 3, "disagree": 0}, "on_each_pair's_order": {"agree": 2, "disagree": 0, "too_close_to_tell": 1}, "mean_difference": -0.09, "mean_absolute_difference_as_percent_of_the_mean_size": 1.2, "mean_absolute_difference_in_changes_between_members_as_percent_of_their_mean_size": 5.8}}}, {"quantity": "the adiabatic electron affinity, in eV", "methods_and_checks": ["Single points in PySCF, in a triple-zeta basis with diffuse functions (quadruple zeta for CCSD(T)), on ωB97X-D3(BJ) structures, with a shared spin–orbit shift and, unless the value is vertical, zero-point energy. A member may never have been made. Each ion has the lowest form that any start reached. Other isomers weren't searched for, and may lie lower. The check that follows covers only the members that are marked as within it. On 36 measured adiabatic electron affinities of transition metals' compounds (mostly oxides and carbonyls, with only two halides), ωB97M-V is off by a mean of 0.20 eV (9.8%), which passes the limit of 12% that was set beforehand, as do its trends."], "members": [{"member": "Rh(OMe)", "note": "The methods disagree on the spin of Rh(OMe)⁻: the quartet is lower in B2GP-PLYP-D3(BJ), by up to 0.04 eV. The relaxed Rh(OMe)⁻ is taken as the doublet in every method. In ωB97M-V, Rh(OMe)⁻ is a mixture of spins (⟨S²⟩ is 1.31, against 0.75 for a pure doublet), and no energy is corrected for that.", "ωB97M-V": 0.95, "PBE0-D3(BJ)": 1.0, "r²SCAN-D4": 1.11, "B2GP-PLYP-D3(BJ)": 0.97, "CCSD(T)": 1.12}, {"member": "Rh(OMe)2", "note": "Rh(OMe)2 has 2 further Rh–C contacts at a bonding distance (2.25 Å) and 2 further Rh–H contacts at a bonding distance (1.78 Å). Rh(OMe)2⁻ has 2 stretched or broken Rh–H bonds (3.27, 3.29 Å). So this value isn't comparable with an intact ion's.", "ωB97M-V": 1.77, "PBE0-D3(BJ)": 1.64, "r²SCAN-D4": 1.53, "B2GP-PLYP-D3(BJ)": 1.79, "CCSD(T)": 1.72}, {"member": "Rh(OMe)3", "ωB97M-V": 2.08, "PBE0-D3(BJ)": 1.8, "r²SCAN-D4": 1.6, "B2GP-PLYP-D3(BJ)": 1.65, "CCSD(T)": 1.8}], "agreement": {"margin": 0.05, "all methods": {"on_each_member's_sign": {"agree": 3, "disagree": 0}, "on_each_pair's_order": {"agree": 2, "disagree": 1}}, "PBE0-D3(BJ) against ωB97M-V": {"on_each_member's_sign": {"agree": 3, "disagree": 0}, "on_each_pair's_order": {"agree": 3, "disagree": 0}, "mean_difference": -0.12, "mean_absolute_difference_as_percent_of_the_mean_size": 9.6, "mean_absolute_difference_in_changes_between_members_as_percent_of_their_mean_size": 29.2}, "r²SCAN-D4 against ωB97M-V": {"on_each_member's_sign": {"agree": 3, "disagree": 0}, "on_each_pair's_order": {"agree": 3, "disagree": 0}, "mean_difference": -0.187, "mean_absolute_difference_as_percent_of_the_mean_size": 18.3, "mean_absolute_difference_in_changes_between_members_as_percent_of_their_mean_size": 56.6}, "B2GP-PLYP-D3(BJ) against ωB97M-V": {"on_each_member's_sign": {"agree": 3, "disagree": 0}, "on_each_pair's_order": {"agree": 2, "disagree": 1}, "mean_difference": -0.13, "mean_absolute_difference_as_percent_of_the_mean_size": 9.8, "mean_absolute_difference_in_changes_between_members_as_percent_of_their_mean_size": 39.8}, "CCSD(T) against ωB97M-V": {"on_each_member's_sign": {"agree": 3, "disagree": 0}, "on_each_pair's_order": {"agree": 3, "disagree": 0}, "mean_difference": -0.0533, "mean_absolute_difference_as_percent_of_the_mean_size": 10.4, "mean_absolute_difference_in_changes_between_members_as_percent_of_their_mean_size": 39.8}}}, {"quantity": "the peak of the total cross section for ionisation by electrons, in Å²", "methods_and_checks": ["The binary-encounter-Bethe (BEB) model, on PySCF's Hartree–Fock orbitals with its threshold moved to DFT's ionisation energy, or on G₀W₀'s levels from ωB97X-D3(BJ). Both have core potentials beyond Ne. On 1 measured peak cross section of a transition metal's compound, BEB on Hartree–Fock's levels is off by 0.30 Å² (2.0%), but that is too few to judge."], "members": [{"member": "Rh(OMe)", "BEB on Hartree–Fock's levels": 10.7, "BEB on G₀W₀'s levels": 13.1}, {"member": "Rh(OMe)2", "note": "Rh(OMe)2 has 2 further Rh–C contacts at a bonding distance (2.25 Å) and 2 further Rh–H contacts at a bonding distance (1.78 Å).", "BEB on Hartree–Fock's levels": 13.0, "BEB on G₀W₀'s levels": 16.1}, {"member": "Rh(OMe)3", "BEB on Hartree–Fock's levels": 17.2, "BEB on G₀W₀'s levels": 21.1}], "agreement": {"BEB on G₀W₀'s levels against BEB on Hartree–Fock's levels": {"on_each_member's_sign": {"agree": 3, "disagree": 0}, "on_each_pair's_order": {"agree": 3, "disagree": 0}, "mean_difference": 3.13, "mean_absolute_difference_as_percent_of_the_mean_size": 23.0, "mean_absolute_difference_in_changes_between_members_as_percent_of_their_mean_size": 23.1}}}, {"quantity": "the mean static electronic polarisability, in Å³", "methods_and_checks": ["ωB97M-V without its VV10 term, in PySCF, with all electrons in x2c-TZVPPall and diffuse functions. The polarisability is the electronic part alone, from the dipole in small static fields. The check that follows covers only the members that are marked as within it. On 16 measured polarisabilities (of hydrides, halides, three metallocenes and OsO4), ωB97M-V is off by a mean of 0.31 Å³ (3.6%), which passes the limit of 6% that was set beforehand, as do its trends."], "members": [{"member": "Rh(OMe)", "ωB97M-V": 7.76}, {"member": "Rh(OMe)2", "note": "Rh(OMe)2 has 2 further Rh–C contacts at a bonding distance (2.25 Å) and 2 further Rh–H contacts at a bonding distance (1.78 Å).", "ωB97M-V": 10.3}, {"member": "Rh(OMe)3", "ωB97M-V": 14.0}]}]}